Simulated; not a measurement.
{"formula": "PbBi2Nb2O9", "space_group": "I4/mmm", "property": "orbital make-up of the electronic states", "method": {"name": "r²SCAN, with Löwdin's projections of the states", "program": "our DFT code", "known_error": "In our tests on 61 crystals, our DFT code and VASP agreed within 0.05 eV on a centre and 1 point on a share nine times in ten, but another choice of orbitals often changes a share by 10 to 60% of itself, and typically moves a centre by 0.1 eV, or by 0.3 for an early metal's d and 0.7 for a metal's p."}, "notes": ["Our DFT code projects the states on free atoms' orbitals, made orthogonal by Löwdin's method, and our own script averages over energy, so counts and shares are approximate.", "A shell's centre is the mean energy of the middle 80% of its filled states, over all its element's atoms, and its marks are the means around their 10% and 90% points. Its count includes its share of the bonds, so a formally empty shell has one too.", "What a shell has below the lowest energy that is counted, as in the 2s bands of N, O and F, is left out, so its count can be short.", "Energies are from the valence-band top, and states are counted down to −12 eV, or −17 for Pb 6s and Bi 6s. A shell may have gaps between its marks, so its centre is a mean and needn't be a level. Weight in a distant band can pull a mark far out, and the centre too.", "The shares of the highest filled and the lowest empty state are means over any states that are degenerate with them. Those within 0.3 eV can differ, since a flatter band nearby can outweigh that state.", "The rest of the states lies in shells that aren't named, such as most elements' outer s, or in no orbital, as between the atoms. Most metals' empty p shells aren't projected on, so their neighbours' counts and shares take in part of that weight.", "These states are calculated without spin–orbit coupling, which would split Bi 6p and Pb 6p.", "The remaining notes are on the crystal's structure and ground state.", "A real form can lie above another if it is made at high pressure or temperature. DFT can also misrank two forms, as r²SCAN puts rutile above anatase, and hcp Co above bcc.", "The gap in r²SCAN is typically 20 to 30% too narrow, by our tests."], "structure": {"cell": {"a": 3.917, "c": 24.678}, "sites": [["Pb", "2a", 0, 0, 0], ["Bi", "4e", 0, 0, 0.2007], ["Nb", "4e", 0, 0, 0.4119], ["O", "2b", 0, 0, 0.5], ["O", "4d", 0, 0.5, 0.25], ["O", "4e", 0, 0, 0.3363], ["O", "8g", 0, 0.5, 0.0803]], "relaxed_in": "r²SCAN", "starting_structure": "a calculated one from the Materials Project"}, "values": {"filled_shells": {"Pb 6s": {"electrons_per_atom": 1.9, "centre_eV": -5.53, "lower_mark_eV": -7.5, "upper_mark_eV": -1.0}, "Pb 6p": {"electrons_per_atom": 0.8, "centre_eV": -3.54, "lower_mark_eV": -5.4, "upper_mark_eV": -1.4}, "Bi 6s": {"electrons_per_atom": 1.8, "centre_eV": -9.31, "lower_mark_eV": -10.8, "upper_mark_eV": -2.4}, "Bi 6p": {"electrons_per_atom": 1.3, "centre_eV": -4.23, "lower_mark_eV": -5.8, "upper_mark_eV": -2.2}, "Nb 4d": {"electrons_per_atom": 2.5, "centre_eV": -4.33, "lower_mark_eV": -6.2, "upper_mark_eV": -2.5}, "O 2p": {"electrons_per_atom": 4.9, "centre_eV": -2.93, "lower_mark_eV": -5.5, "upper_mark_eV": -1.1}}, "shares_within_0.3_eV_of_the_valence_band_top_percent": {"O 2p": 81, "Pb 6s": 15, "Pb 6p": 1, "Nb 4d": 1, "the rest": 1}, "shares_within_0.3_eV_of_the_conduction_band_bottom_percent": {"Nb 4d": 95, "O 2p": 4, "the rest": 1}, "shares_of_the_highest_filled_state_percent": {"O 2p": 80, "Pb 6s": 17, "Nb 4d": 1, "the rest": 1}, "shares_of_the_lowest_empty_state_percent": {"Nb 4d": 100}}, "ground_state": {"method": "r²SCAN", "program": "our DFT code", "energy_above_hull_meV_per_atom": 29, "magnetic_order": "none"}, "notes_on_the_results": {"notes": ["The remaining notes are on the crystal's structure and ground state.", "Another structure of this formula, one from the Materials Project in space group Cmc2_1, lies 29 meV per atom below the crystal."]}, "run_times": {"this_property": ["Our DFT code, r²SCAN single point with density of states (14 atoms, 7×7×7 k-mesh, 14×14×14 k-mesh for the density of states): 24 s on 16 vCPUs (AMD EPYC)."]}}